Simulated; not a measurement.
{"formula": "Rb2Tl2Te2S", "space_group": "C2/m", "property": "relaxed structure and formation energy", "method": {"name": "r²SCAN+rVV10", "program": "our DFT code"}, "notes": ["A learned potential took the relaxation's first steps, and DFT finished it. No distortion of lower symmetry was looked for, except any that an order of spins or orbitals brings, so the crystal may be unstable against one.", "The values with spin–orbit coupling rest on a further run, with no atom moved. All the others leave it out. In our tests on six compounds, our DFT code and VASP differed by 0.01 eV per atom on average in the coupling's effect on the formation energy.", "The hull is built from a list of measured and predicted phases of these elements, in the same method. Most of those were relaxed by a learned potential and then loosely by DFT, which in a few left the potential's cell as it was.", "Without spin–orbit coupling, which lowers free atoms of Tl, Pb, Bi and Po, the cohesive energy is too high.", "The states at the Fermi level are averaged over about 0.1 eV.", "The formation energy is relative to bcc Rb, hcp Tl, trigonal Te and orthorhombic S₈.", "Our list of phases has no other structure of this formula, so none was compared."], "values": {"formation_energy_eV_per_atom": -0.73, "energy_above_hull_meV_per_atom": 49, "cohesive_energy_eV_per_atom": 2.79, "band_gap_eV": 0.0, "states_at_fermi_level_per_eV_per_atom": 0.06, "unenhanced_sommerfeld_coefficient_mJ_per_K2_per_mol_of_atoms": 0.14, "density_g_per_cm3": 5.39, "volume_Å3_per_atom": 38.18, "magnetic_order": "none", "formation_energy_with_spin_orbit_eV_per_atom": -0.717, "band_gap_with_spin_orbit_eV": 0.0, "states_at_fermi_level_with_spin_orbit_per_eV_per_atom": 0.06, "dimensions_of_bonding": 3, "is_polar": false, "nearest_neighbours_Å": {"Tl–S": 2.63, "Tl–Te": 3.06, "Rb–S": 3.31}, "neighbours": {"Rb": "2 S at 3.31 Å (91° apart) and 4 Te (2 at 3.75 and 2 at 4.03 Å) [1 more Te at 4.51 Å]", "Tl": "1 S at 2.63 Å and 3 Te (2 at 3.06 and 1 at 3.18 Å) [TlSTe₃ tetrahedron, angles 101 to 122°]", "Te": "3 Tl (2 at 3.06 and 1 at 3.18 Å) and 4 Rb (2 at 3.75 and 2 at 4.03 Å)", "S": "2 Tl at 2.63 Å (180° apart) and 4 Rb at 3.31 Å"}, "shortest_distances_of_other_pairs_Å": {"Tl–Tl": 3.84}, "lowest_mixture_of_other_formulas": [{"formula": "Tl5Te3", "space_group": "I4/mcm", "share_of_atoms": 0.381, "formation_energy_eV_per_atom": -0.338, "structure_is_from": "the Materials Project"}, {"formula": "Rb3TlS3", "space_group": "C2/m", "share_of_atoms": 0.333, "formation_energy_eV_per_atom": -1.065, "structure_is_by_analogy": true}, {"formula": "Rb2Te2", "space_group": "Pbam", "share_of_atoms": 0.286, "formation_energy_eV_per_atom": -1.033, "structure_is_from": "the Materials Project"}], "energy_above_that_mixture_meV_per_atom": 49}, "structure": {"cell": {"a": 15.858, "b": 4.701, "c": 8.69, "beta": 124.41}, "sites": [["Rb", "4i", 0.4521, 0, 0.2088], ["Tl", "4i", 0.1914, 0, 0.2887], ["Te", "4i", 0.1652, 0, 0.6255], ["S", "2a", 0, 0, 0]], "relaxed_in": "r²SCAN+rVV10", "before_relaxation": {"source": "a calculated one from the Alexandria database", "space_group": "C2/m", "cell": {"a": 15.935, "b": 4.801, "c": 8.986, "beta": 124.19}, "sites": [["Rb", "4i", 0.452, 0, 0.2055], ["Tl", "4i", 0.1916, 0, 0.2896], ["Te", "4i", 0.1638, 0, 0.6194], ["S", "2a", 0, 0, 0]]}}, "notes_on_the_results": {"notes": ["Through its 3 Te and 1 S, Tl shares edges with 2 Tl, and corners with 3 Tl (Tl–Te/S–Tl 101 to 180°). That count leaves out Rb.", "No moments survive from a start with parallel spins.", "It has no gap, as the valence and conduction bands overlap, by at least 0.22 eV.", "With spin–orbit coupling it has no gap, as the valence and conduction bands overlap by at least 0.04 eV. Without it there is none, as they overlap by at least 0.22 eV. The two overlaps come from different k-points, so a change in them needn't all be the coupling's."], "on_the_method": {"known_error": "On compounds with a large volume per atom in our tests, it missed measured formation enthalpies by 0.06 eV per atom and volumes by 1.7% on average. Its competing phases and elements may have used any of our builds. Put on one zero, their energies agreed within 0.13 meV per atom in nine of ten, but about one magnetic run in fifty ended in another state."}}, "run_times": {"relaxation_and_ground_state": ["The learned potential PET-MAD, first guess at the structure, which DFT may not use (7 atoms): 14 s on 4 vCPUs (AMD EPYC).", "Our DFT code, r²SCAN+rVV10 single point, 3 runs (7 atoms): from 7 s (48 k-points, light settings) to 16 s (48 k-points, spin-polarised, light settings) on 4 vCPUs (Intel Xeon), summing to 38 s.", "Our DFT code, r²SCAN+rVV10 relaxation, 3 runs (7 atoms): from 8 s (144 k-points, 6 steps) to 17 s (72 k-points, 8 steps) on 16 vCPUs (Intel Xeon), summing to 33 s.", "Our DFT code, r²SCAN+rVV10 single point with band energies (7 atoms, 96 k-points, bands at 145 k-points): 11 s on 16 vCPUs (Intel Xeon).", "Our DFT code, r²SCAN+rVV10 single point with band energies, 2 runs (7 atoms, 96 k-points): 19 s (bands at 29 k-points) and 20 s (bands at 44 k-points) on 4 vCPUs (Intel Xeon).", "Our DFT code, r²SCAN+rVV10 single point with density of states (7 atoms, 72 k-points, 576-point k-mesh for the density of states): 11 s on 16 vCPUs (Intel Xeon).", "Our DFT code, r²SCAN+rVV10+SOC single point with density of states (7 atoms, 72 k-points, 576-point k-mesh for the density of states): 3.5 min on 16 vCPUs (Intel Xeon).", "Our DFT code, r²SCAN+rVV10+SOC single point with band energies (7 atoms, 72 k-points, bands at 13 k-points): 15 s on 16 vCPUs (Intel Xeon).", "Together these used 81 vCPU-minutes."]}}